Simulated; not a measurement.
{"material": "amorphous SiO₂/largely crystalline HfO₂ with an oxide layer of 50% Eu and 50% Rb", "family": "dipole layers between amorphous silica and largely crystalline hafnia", "design": {"dopant": "Eu", "codopant": "Rb", "share": 50}, "added_cations_1e14_per_cm2": {"Eu": 3.63, "Rb": 3.63}, "method": "Learned potentials made this structure. NEP89 quenched the two films, and PET-MAD relaxed them, and then, with every mass set to 25 u, melted the middle of the stack at 5000 K, held it at 3200 K for 4.5 ps, cooled it to 1400 K in 9 ps and then to 100 K, and relaxed it. r²SCAN in VASP at 420 eV (PAW, Γ point, dipole correction) then relaxed it for up to 12 steps, towards 0.12 eV/Å. Atoms tagged 0 stayed where the potentials put them, and those tagged 2 moved as one body. A threshold shift is the vacuum step of a blank, which is the same stack with a layer of HfO₂, less this stack's. The learned potential is poor for open 4f shells, so it melted Y in place of Eu, and only the DFT relaxation tells the two apart. There Eu is trivalent, with its 4f electrons held in the core, so their levels are left out of the gap. Our DFT code has no PAW file of Eu, Gd or Yb with 4f in the core, so VASP calculated these cells. The undoped ones are our DFT code's.", "check_against_measurements": "This method missed its check: for six elements, differences between mean shifts were 0.32 V off, where 0.25 was allowed and predicting no change gives 0.44. That supports a large change's direction, and not its size. The other quantities are unchecked. No measured shift was compared for Eu. No measured shift was compared for Rb.", "limits": "There is no silicon channel, gate metal or fixed charge, and the layer was put at the interface by hand. The potentials have no explicit long-range electrostatics. PET-MAD's energies favour large dipoles more than r²SCAN's do, so it probably exaggerates differences between layers. The slab's free faces can set its gap. The melt's height is fixed by an assumed volume for each oxide, which the added thickness mostly repeats.", "note": "This is one small glass. Its step scatters from glass to glass by 0.6 to 1.2 V, depending on the layer, so only the mean of many is a prediction. A state's shares are of its weight inside VASP's PAW spheres, and another division would give other shares.", "zero_of_the_shifts": "The blank only adds HfO₂ to HfO₂, which should shift nothing, yet its vacuum step lies 0.26 ± 0.05 V from that of the stack with no layer, for an unknown cause. So the zero of these shifts is unsure by about that much, and those from the blank were mostly more negative than the measured ones.", "threshold_shift_of_all_cells_V": {"mean": -1.35, "standard_error": 0.097, "cells": 124, "mean_from_the_stack_with_no_layer": -1.085}, "r2SCAN": {"vacuum_step_hafnia_less_silica_eV": -0.088, "slab_gap_eV": 3.848, "highest_filled_state_shares": {"O": 0.91, "Si": 0.0, "Hf": 0.08, "Eu": 0.0, "Rb": 0.0}, "lowest_empty_state_shares": {"O": 0.47, "Si": 0.48, "Hf": 0.01, "Eu": 0.03, "Rb": 0.01}, "threshold_shift_V": -0.878, "largest_force_left_eV_per_angstrom": 0.201, "dopants": {"Eu": {"effective_coordination_number": 4.66, "oxygen_bond_angstrom": 2.296, "share_of_its_oxygens_on_Si": 0.5, "share_of_its_oxygens_on_Hf": 0.5}, "Rb": {"effective_coordination_number": 6.16, "oxygen_bond_angstrom": 2.924, "share_of_its_oxygens_on_Si": 0.56, "share_of_its_oxygens_on_Hf": 0.52}}, "Si_O_Si_bridges": 43, "oxygens_on_one_Si": 10, "O_O_bonds": 0}, "HSE06_on_that_structure": {"slab_gap_eV": 4.753}, "structure_from_the_learned_potentials": {"cell_angstrom": [10.5, 10.5, 29.0], "elements": "O Si Si Si O O O Si O O O O O O O Si O O Si Si O O Si O O Si O O Si O Si O Si O Si O O O Si O O O O O Si Si O O O Si O O O O Si O O Si O O O O O Si O Si O Si Si Si O O O O Hf O O O Hf Hf O Hf O Hf Hf O O Hf O O O O Hf O O O O Hf Hf O O O Hf O O Hf O O O O Hf O Hf Hf O O Hf Hf Hf O O O O O O O O O Hf O O Hf Hf Hf Hf O O O O Hf O O O O O O Eu Rb O Eu O O Rb Rb Rb O Eu O Eu O", "tags": "0001010110010101001110110111000101111000000100001001010101111010110001011212121111122222121211121222222211212221121212112122121111212212112221111111111111111111", "positions_angstrom": [[7.743, 0.365, 5.402], [9.655, 6.299, 8.02], [7.18, 1.645, 6.277], [8.525, 5.532, 10.555], [1.966, 5.513, 5.604], [2.816, 3.897, 9.605], [10.245, 7.582, 7.236], [1.524, 8.841, 9.892], [1.381, 1.335, 11.087], [6.762, 8.245, 5.207], [7.498, 1.3, 7.855], [0.2, 9.783, 10.015], [8.402, 5.485, 7.37], [5.37, 6.594, 14.418], [0.429, 5.288, 7.942], [1.94, 8.561, 12.807], [3.124, 0.401, 6.628], [3.268, 7.054, 7.366], [3.002, 3.225, 13.94], [3.078, 4.373, 11.121], [7.035, 5.942, 11.047], [9.973, 4.476, 5.65], [5.424, 6.291, 10.961], [5.231, 7.533, 11.956], [5.882, 6.712, 7.195], [0.704, 6.436, 11.419], [5.119, 9.232, 14.049], [7.144, 10.194, 10.006], [1.796, 0.036, 7.498], [5.55, 1.588, 6.077], [4.544, 6.226, 7.953], [1.004, 7.299, 10.04], [3.195, 3.532, 8.045], [8.972, 6.623, 9.44], [8.744, 2.557, 11.034], [8.629, 3.988, 10.225], [1.879, 5.378, 11.534], [1.057, 1.199, 8.393], [6.973, 10.341, 8.404], [4.412, 6.795, 5.068], [4.245, 4.676, 7.57], [9.366, 8.758, 5.216], [4.045, 2.17, 8.153], [4.551, 5.006, 11.399], [7.913, 9.271, 5.796], [8.308, 4.665, 5.973], [7.144, 5.593, 5.169], [2.264, 9.379, 8.544], [3.019, 3.214, 12.244], [2.872, 6.86, 5.788], [5.365, 10.351, 8.046], [4.845, 6.617, 9.49], [7.734, 9.245, 7.445], [5.033, 0.649, 11.355], [6.051, 6.814, 5.583], [9.485, 1.589, 9.97], [7.751, 3.126, 5.947], [6.616, 0.575, 11.381], [2.454, 1.69, 14.046], [2.453, 9.047, 11.262], [3.107, 7.726, 13.509], [1.903, 3.441, 7.033], [9.709, 5.833, 11.648], [0.908, 4.65, 6.51], [0.706, 7.529, 12.623], [4.757, 7.78, 13.527], [0.64, 10.018, 6.527], [0.274, 8.526, 6.036], [4.538, 0.976, 7.195], [0.433, 0.932, 9.879], [1.712, 7.989, 5.398], [9.463, 2.597, 12.462], [6.181, 4.413, 16.322], [2.252, 5.848, 22.111], [7.483, 3.652, 18.24], [10.225, 2.352, 21.904], [8.368, 3.036, 16.619], [2.253, 9.348, 22.114], [9.637, 1.458, 16.977], [5.253, 5.864, 19.851], [7.045, 7.957, 16.393], [2.763, 6.63, 18.292], [0.036, 10.268, 17.837], [3.718, 9.347, 23.511], [6.383, 0.604, 22.409], [7.498, 2.355, 22.112], [4.97, 5.853, 21.927], [6.383, 7.602, 22.41], [3.63, 7.312, 20.099], [5.013, 0.601, 23.884], [3.674, 4.799, 19.211], [7.829, 4.104, 23.928], [1.239, 9.535, 19.224], [6.061, 4.055, 20.302], [0.938, 4.151, 20.335], [7.495, 9.353, 22.114], [0.97, 7.598, 20.139], [3.718, 2.346, 23.511], [8.975, 2.352, 23.492], [10.267, 7.602, 23.859], [7.827, 0.605, 23.927], [10.224, 5.851, 21.904], [3.717, 5.847, 23.509], [4.97, 9.352, 21.928], [1.034, 5.478, 17.919], [10.253, 2.523, 19.836], [2.57, 7.596, 23.928], [2.02, 8.343, 17.723], [2.57, 4.097, 23.927], [5.014, 7.598, 23.884], [1.138, 0.597, 22.392], [2.045, 4.233, 14.735], [4.678, 9.01, 19.738], [1.138, 4.097, 22.389], [3.219, 10.266, 19.296], [2.57, 0.596, 23.932], [5.114, 2.717, 16.272], [8.975, 5.851, 23.492], [1.628, 3.771, 16.712], [0.635, 2.595, 18.06], [10.269, 4.099, 23.86], [9.0, 4.35, 19.449], [10.266, 0.602, 23.86], [5.014, 4.1, 23.885], [6.707, 5.788, 18.308], [4.971, 2.354, 21.928], [8.637, 1.861, 18.845], [0.408, 2.421, 15.666], [10.318, 5.891, 19.663], [6.334, 7.558, 20.34], [2.253, 2.346, 22.113], [7.259, 7.881, 18.402], [1.138, 7.598, 22.389], [8.974, 9.351, 23.492], [5.48, 6.287, 16.408], [7.497, 5.852, 22.112], [3.546, 5.795, 16.643], [5.776, 2.496, 18.232], [7.828, 7.602, 23.926], [6.383, 4.103, 22.41], [10.223, 9.352, 21.904], [9.153, 0.348, 15.26], [0.862, 0.78, 20.295], [6.36, 9.644, 18.882], [3.273, 2.739, 17.149], [9.097, 7.259, 18.776], [6.994, 10.021, 14.891], [7.221, 4.012, 13.741], [5.853, 1.038, 15.692], [3.126, 0.774, 12.156], [4.894, 7.496, 18.068], [7.197, 2.097, 11.165], [3.219, 10.208, 16.121], [8.68, 8.58, 11.531], [10.309, 7.943, 16.133], [7.316, 10.467, 12.7], [0.132, 1.338, 13.845], [4.529, 3.304, 14.4], [4.189, 2.78, 19.611], [1.464, 9.907, 13.492]]}, "structure_after_r2SCAN": {"cell_angstrom": [10.5, 10.5, 29.0], "elements": "O Si Si Si O O O Si O O O O O O O Si O O Si Si O O Si O O Si O O Si O Si O Si O Si O O O Si O O O O O Si Si O O O Si O O O O Si O O Si O O O O O Si O Si O Si Si Si O O O O Hf O O O Hf Hf O Hf O Hf Hf O O Hf O O O O Hf O O O O Hf Hf O O O Hf O O Hf O O O O Hf O Hf Hf O O Hf Hf Hf O O O O O O O O O Hf O O Hf Hf Hf Hf O O O O Hf O O O O O O Eu Rb O Eu O O Rb Rb Rb O Eu O Eu O", "tags": "0001010110010101001110110111000101111000000100001001010101111010110001011212121111122222121211121222222211212221121212112122121111212212112221111111111111111111", "positions_angstrom": [[7.743, 0.365, 5.402], [9.655, 6.299, 8.02], [7.18, 1.645, 6.277], [8.452, 5.622, 10.524], [1.966, 5.513, 5.604], [2.825, 3.946, 9.588], [10.245, 7.582, 7.236], [1.48, 8.877, 9.897], [1.347, 1.308, 11.15], [6.762, 8.245, 5.207], [7.498, 1.3, 7.855], [0.151, 9.819, 9.978], [8.402, 5.485, 7.37], [5.576, 7.248, 14.33], [0.429, 5.288, 7.942], [1.863, 8.621, 12.831], [3.124, 0.401, 6.628], [3.268, 7.054, 7.366], [3.0, 3.405, 13.882], [3.041, 4.441, 11.107], [6.975, 6.047, 11.046], [9.973, 4.476, 5.65], [5.369, 6.418, 10.96], [5.176, 7.752, 11.827], [5.882, 6.712, 7.195], [0.648, 6.471, 11.426], [4.754, 9.725, 13.672], [7.178, 10.187, 9.987], [1.796, 0.036, 7.498], [5.55, 1.588, 6.077], [4.544, 6.226, 7.953], [0.969, 7.331, 10.046], [3.195, 3.532, 8.045], [8.94, 6.696, 9.404], [8.687, 2.672, 10.911], [8.548, 4.101, 10.107], [1.78, 5.37, 11.51], [1.057, 1.199, 8.393], [6.973, 10.341, 8.404], [4.412, 6.795, 5.068], [4.245, 4.676, 7.57], [9.366, 8.758, 5.216], [4.045, 2.17, 8.153], [4.46, 5.173, 11.432], [7.913, 9.271, 5.796], [8.308, 4.665, 5.973], [7.144, 5.593, 5.169], [2.264, 9.379, 8.544], [3.025, 3.257, 12.194], [2.872, 6.86, 5.788], [5.365, 10.351, 8.046], [4.829, 6.657, 9.464], [7.734, 9.245, 7.445], [5.014, 0.751, 11.126], [6.051, 6.814, 5.583], [9.516, 1.707, 9.914], [7.751, 3.126, 5.947], [6.585, 0.662, 11.256], [2.417, 1.891, 14.099], [2.368, 9.102, 11.28], [3.085, 7.778, 13.438], [1.903, 3.441, 7.033], [9.635, 5.893, 11.622], [0.908, 4.65, 6.51], [0.648, 7.563, 12.634], [4.681, 8.152, 13.359], [0.64, 10.018, 6.527], [0.274, 8.526, 6.036], [4.538, 0.976, 7.195], [0.43, 0.969, 9.895], [1.712, 7.989, 5.398], [9.365, 2.777, 12.351], [6.014, 4.888, 16.245], [2.291, 6.46, 21.917], [7.398, 4.153, 18.261], [10.264, 2.964, 21.71], [8.16, 3.485, 16.559], [2.292, 9.96, 21.92], [9.501, 1.971, 16.87], [5.252, 6.458, 19.674], [7.08, 8.465, 16.267], [2.772, 7.197, 18.077], [-0.068, 10.825, 17.778], [3.758, 9.959, 23.317], [6.422, 1.216, 22.215], [7.538, 2.967, 21.918], [5.01, 6.465, 21.733], [6.422, 8.214, 22.216], [3.647, 7.908, 19.889], [5.053, 1.213, 23.69], [3.701, 5.412, 18.963], [7.868, 4.716, 23.734], [1.204, 10.1, 19.103], [6.129, 4.676, 20.115], [0.994, 4.712, 20.138], [7.535, 9.965, 21.92], [0.969, 8.161, 19.993], [3.758, 2.958, 23.317], [9.015, 2.964, 23.298], [10.307, 8.214, 23.665], [7.866, 1.217, 23.733], [10.263, 6.463, 21.71], [3.757, 6.459, 23.315], [5.01, 9.964, 21.734], [1.05, 6.003, 17.709], [10.252, 3.109, 19.681], [2.61, 8.208, 23.733], [1.934, 8.901, 17.612], [2.61, 4.709, 23.733], [5.053, 8.21, 23.69], [1.178, 1.209, 22.198], [2.061, 4.504, 14.575], [4.699, 9.594, 19.565], [1.178, 4.709, 22.195], [3.217, 10.816, 19.115], [2.609, 1.208, 23.738], [5.076, 3.139, 16.249], [9.015, 6.463, 23.298], [1.521, 4.224, 16.535], [0.542, 3.106, 17.868], [10.308, 4.711, 23.666], [9.026, 4.919, 19.286], [10.305, 1.214, 23.666], [5.053, 4.712, 23.691], [6.725, 6.347, 18.14], [5.011, 2.966, 21.734], [8.581, 2.433, 18.803], [0.227, 2.904, 15.501], [10.345, 6.453, 19.488], [6.347, 8.141, 20.16], [2.292, 2.958, 21.919], [7.279, 8.432, 18.276], [1.177, 8.21, 22.195], [9.014, 9.963, 23.298], [5.509, 6.805, 16.306], [7.537, 6.464, 21.918], [3.55, 6.538, 16.377], [5.676, 2.971, 18.202], [7.868, 8.214, 23.732], [6.422, 4.715, 22.216], [10.263, 9.964, 21.71], [9.011, 0.769, 15.224], [0.934, 1.406, 20.113], [6.372, 10.198, 18.684], [3.194, 3.269, 17.018], [9.114, 7.803, 18.631], [6.884, 10.347, 14.845], [7.386, 4.221, 13.869], [5.755, 1.411, 15.677], [3.238, 0.78, 12.26], [4.937, 8.056, 17.911], [7.157, 2.168, 10.981], [3.238, 10.601, 16.086], [8.639, 8.632, 11.643], [10.248, 8.514, 16.023], [7.252, 10.605, 12.614], [0.099, 1.565, 13.755], [4.53, 3.53, 14.313], [3.977, 3.315, 19.509], [1.389, 9.948, 13.562]]}, "run_times": ["melt and quench of 2 cells with the learned potential PET-MAD, 64 runs (160 atoms): 1,997 to 6,272 s each on 4 vCPUs (AMD EPYC, Intel Xeon).", "r²SCAN relaxation in VASP, 124 runs (160 atoms): 859 to 5,820 s each on 16 vCPUs (AMD EPYC, Intel Xeon).", "HSE06 single point in VASP, 4 runs (160 atoms): 1,174 to 1,704 s each on 16 vCPUs (AMD EPYC).", "r²SCAN relaxation in VASP, with no result as it passed its time limit: 24,004 s on 16 vCPUs (AMD EPYC)."]}